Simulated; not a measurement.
{"formula": "ScZrZn", "space_group": "Cmcm", "property": "Bader charges", "method": {"name": "r²SCAN, with Bader's analysis of the density", "program": "our DFT code", "known_error": "In our tests on over 100 crystals, our DFT code's and VASP's mean charges of an element differed by 0.01 e in the median, and by about 0.3 e at most, in perchlorates, where our DFT code's match a calculation with all the electrons."}, "notes": ["A Bader charge is not an oxidation state: in a salt it's usually smaller, and in an alloy it also counts how the atoms share the space.", "Our own script averages the atoms' charges, and gives any maximum of the density on a bond between two like atoms of a non-metal or metalloid to those atoms.", "Electrons between the atoms, as in an electride, count as an atom's unless the density has a maximum there."], "structure": {"cell": {"a": 3.237, "b": 17.255, "c": 4.387}, "sites": [["Sc", "4c", 0, 0.1024, 0.25], ["Zr", "4c", 0, 0.289, 0.25], ["Zn", "4c", 0, 0.459, 0.25]], "relaxed_in": "r²SCAN", "starting_structure": "a calculated one from the Alexandria database"}, "values": {"mean_charges_e": {"Sc": 1.39, "Zr": -0.24, "Zn": -1.15}, "mean_basin_volumes_Å3": {"Sc": 12.9, "Zr": 25.4, "Zn": 22.9}}, "ground_state": {"method": "r²SCAN", "program": "our DFT code", "energy_above_hull_meV_per_atom": 70, "magnetic_order": "none"}, "run_times": {"this_property": ["Our DFT code, r²SCAN single point with Bader charges (6 atoms, 825 k-points): 36 s on 4 vCPUs (Intel Xeon)."]}}